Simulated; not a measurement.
{"formula": "Ca2AgSn2", "space_group": "P4/mbm", "property": "plasma frequency and Fermi velocity", "method": {"name": "r²SCAN", "program": "The DFT code and BoltzTraP2 26.3.1", "known_error": "In our tests on 28 metals, its plasma frequencies missed the measured ones by 13% in the median and were mostly too high, most of all in the magnets Fe and FeSn, at 1.7 and 2.6 times the measured."}, "notes": ["BoltzTraP2 interpolated the bands from 90 irreducible k-points. The sums over the Fermi surface are at 300 K, without spin–orbit coupling. The plasma frequency is Drude's, unscreened. All electrons are taken to have one mean free path λ, which isn't calculated. Correlations that make electrons heavier are left out."], "structure": {"cell": {"a": 7.509, "c": 4.835}, "sites": [["Ca", "4g", 0.1645, 0.6645, 0], ["Ag", "2b", 0, 0, 0.5], ["Sn", "4h", 0.3588, 0.8588, 0.5]], "relaxed_in": "r²SCAN", "starting_structure": "a calculated one from the Alexandria database"}, "values": {"plasma_frequency_eV": 3.53, "rms_fermi_velocity_1e5_m_per_s": 6.37, "resistivity_times_mean_free_path_1e-16_ohm_m2": 28.7, "lowest_plasma_frequency_eV": 1.82, "highest_plasma_frequency_eV": 4.13, "resistivity_times_mean_free_path_along_best_axis_1e-16_ohm_m2": 22.3, "resistivity_times_mean_free_path_along_worst_axis_1e-16_ohm_m2": 67.9}, "ground_state": {"method": "r²SCAN", "program": "dft", "energy_above_hull_meV_per_atom": 95, "magnetic_order": "none"}, "notes_on_the_results": {"notes": ["The plasma frequency is 4.13 eV in the ab plane and 1.82 along c, with a root mean square of 3.53. On their own k-mesh, these sums have 0.32 states per eV and atom at the Fermi level.", "The resistivity times λ is 22.3 × 10⁻¹⁶ Ω m² in the ab plane and 67.9 along c, with a harmonic mean of 28.7.", "The remaining notes are on the crystal's structure and ground state.", "Another structure of this formula, one from Alexandria in space group C2/m, lies 85 meV per atom below the crystal."]}, "run_times": {"this_property": ["r²SCAN single point with band energies (10 atoms, 160 k-points, bands at 40 k-points): 38 s on 4 vCPUs (Intel Xeon).", "r²SCAN single point with band energies, 2 runs (10 atoms, 160 k-points): 7 s (bands at 90 k-points) and 25 s (bands at 320 k-points) on 16 vCPUs.", "BoltzTraP2, band interpolation and Boltzmann transport, 2 runs (10 atoms, 6 bands): 4 s (40 irreducible k-points) and 4 s (90 irreducible k-points) on 4 vCPUs (AMD EPYC).", "Together these used 12 vCPU-minutes."]}}